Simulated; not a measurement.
{"formula": "SrCa2I6", "space_group": "C2/m", "property": "relaxed structure and formation energy", "method": {"name": "r²SCAN+rVV10", "program": "our DFT code", "known_error": "On layered crystals in our tests, it missed measured formation enthalpies by 0.08 eV per atom and volumes by 1.9% on average. Its competing phases and elements may have used any of our builds. Put on one zero, their energies agreed within 0.13 meV per atom in nine of ten, but about one magnetic run in fifty ended in another state."}, "notes": ["A learned potential took the relaxation's first steps, and DFT finished it. No distortion of lower symmetry was looked for, except any that an order of spins or orbitals brings, so the crystal may be unstable against one.", "The values with spin–orbit coupling rest on a further run, with no atom moved. All the others leave it out. In our tests on six compounds, our DFT code and VASP differed by 0.01 eV per atom on average in the coupling's effect on the formation energy.", "The hull is built from a list of measured and predicted phases of these elements, in the same method. Most of those were relaxed by a learned potential and then loosely by DFT, which in a few left the potential's cell as it was.", "A label such as I1 counts that element's sites, in the structure's order.", "The formation energy is relative to fcc Sr (ferromagnetic in r²SCAN+rVV10, unlike the real metal; the moments lower that metal by about 8 meV per Sr atom), fcc Ca and solid I₂.", "The gap of a halide in r²SCAN+rVV10 is typically 25 to 35% too narrow, by our tests.", "With spin–orbit coupling a gap in r²SCAN+rVV10 is usually too narrow, so it needn't be nearer the real one than the gap without."], "caution": "Some of these results are doubtful; see the notes after them.", "structure": {"cell": {"a": 19.175, "b": 4.558, "c": 8.805, "beta": 99.66}, "sites": [["Sr", "2a", 0, 0, 0], ["Ca", "4i", 0.3318, 0, 0.662], ["I", "4i", 0.1726, 0, 0.0934], ["I", "4i", 0.1664, 0, 0.5838], ["I", "4i", 0.4976, 0, 0.7355]], "relaxed_in": "r²SCAN+rVV10", "before_relaxation": {"source": "a calculated one from the Alexandria database", "space_group": "C2/m", "cell": {"a": 20.323, "b": 4.641, "c": 9.376, "beta": 103.63}, "sites": [["Sr", "2a", 0, 0, 0], ["Ca", "4i", 0.3313, 0, 0.6631], ["I", "4i", 0.1675, 0, 0.1045], ["I", "4i", 0.1715, 0, 0.5698], ["I", "4i", 0.4917, 0, 0.7475]]}}, "values": {"formation_energy_eV_per_atom": -1.871, "energy_above_hull_meV_per_atom": 9, "cohesive_energy_eV_per_atom": 3.55, "band_gap_eV": 3.89, "gap_is_direct": false, "least_direct_gap_eV": 4.05, "density_g_per_cm3": 4.07, "volume_Å3_per_atom": 42.15, "magnetic_order": "none", "formation_energy_with_spin_orbit_eV_per_atom": -1.852, "band_gap_with_spin_orbit_eV": 3.62, "least_direct_gap_with_spin_orbit_eV": 3.8, "dimensions_of_bonding": 2, "is_polar": false, "nearest_neighbours_Å": {"Ca–I": 3.13, "Sr–I": 3.25}, "neighbours": {"Sr": "6 I (4 at 3.25 and 2 at 3.27 Å) [SrI₆ octahedron, angles 86 to 94°]", "Ca": "6 I (1 at 3.13, 1 at 3.14 and 4 at 3.15 Å) [CaI₆ octahedron]", "I1": "2 Ca at 3.15 Å and 1 Sr at 3.27 Å", "I2": "3 Ca (1 at 3.13 and 2 at 3.15 Å)", "I3": "1 Ca at 3.14 Å and 2 Sr at 3.25 Å"}, "lowest_mixture_of_other_formulas": [{"formula": "CaI2", "space_group": "P-3m1", "share_of_atoms": 0.667, "formation_energy_eV_per_atom": -1.849, "structure_is_from": "the Materials Project"}, {"formula": "SrI2", "space_group": "Pnma", "share_of_atoms": 0.333, "formation_energy_eV_per_atom": -1.944, "structure_is_from": "the Materials Project"}], "energy_above_that_mixture_meV_per_atom": 9}, "notes_on_the_results": {"notes": ["Through its 6 I, Sr shares edges with 2 Sr and 4 Ca. Through its 6 I, Ca shares edges with 2 Sr and 4 Ca.", "The strongest bonds, judged by their lengths, form layers, and the shortest contact between those is I–I at 4.16 Å.", "Only estimates put some other structures of this formula higher, so one may still be lower. They rest partly on a stored DFT result in our DFT code's r²SCAN+rVV10, and partly on structures that a learned potential relaxed, and DFT didn't.", "No moments survive from a start with parallel spins.", "The band gap is indirect, from Γ to the zone-boundary point k = (1, 0, 0). The least direct gap lies at a point near k = (0.44, 0, 0.06). Here k is in the reciprocal axes of the conventional cell."]}, "run_times": {"relaxation_and_ground_state": ["The learned potential PET-MAD, first guess at the structure, which DFT may not use (9 atoms): 16 s on 4 vCPUs (AMD EPYC).", "Our DFT code, r²SCAN+rVV10 single point, 2 runs (9 atoms): 15 s (25 k-points) and 22 s (24 k-points, spin-polarised) on 4 vCPUs (Intel Xeon).", "Our DFT code, r²SCAN+rVV10 relaxation, 2 runs (9 atoms): 7 s (24 k-points, 6 steps) and 16 s (120 k-points, 2 steps) on 16 vCPUs.", "Our DFT code, r²SCAN+rVV10 single point with band energies, 2 runs (9 atoms, 24 k-points): 12 s (bands at 54 k-points) and 17 s (bands at 78 k-points) on 16 vCPUs (Intel Xeon).", "Our DFT code, r²SCAN+rVV10 single point with band energies (9 atoms, 24 k-points, bands at 22 k-points): 31 s on 4 vCPUs (Intel Xeon).", "Our DFT code, r²SCAN+rVV10+SOC single point with band energies, 2 runs (9 atoms, 25 k-points): 12 s (bands at 12 k-points) and 16 s (with a search for the band edges over many further k-points) on 16 vCPUs (AMD EPYC).", "Together these used 27 vCPU-minutes."]}}